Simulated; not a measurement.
{"formula": "Gd(NO3)(OH)2", "space_group": "P2_1", "property": "relaxed structure and ground state", "method": {"name": "optB86b-vdW", "program": "VASP 6.6.1", "in_general": "The crystal is relaxed with density functional theory in VASP, a plane-wave PAW code, using optB86b-vdW, a nonlocal van der Waals functional, with spin. DFT starts from a learned potential's guess (PET-MAD or PET-OMat) where that lies near the starting structure, and from the starting structure too where the guess goes far. A few collinear magnetic orders are tried wherever a moment survives, and the relaxation keeps the starting symmetry unless such an order lowers it. All this is at 0 K, for perfectly ordered crystals, without zero-point energy, spin–orbit coupling or a Hubbard U. VASP gives the energies, forces and stresses, and our own optimiser moves the atoms and the cell, with the stress corrected for the finite cutoff."}, "caution": "Some of these results are doubtful; see the notes after them.", "values": {"volume_Å3_per_atom": 9.99, "density_g_per_cm3": 4.68, "formation_energy_eV_per_atom": -1.615, "band_gap_eV": 3.36, "least_direct_gap_eV": 3.36, "magnetic_order": "antiferromagnetic", "net_spin_moment_μB_per_formula_unit": 0.0, "largest_atomic_spin_moment_μB": 6.84}, "structure": {"cell": {"a": 6.3, "b": 3.721, "c": 7.723, "beta": 96.56}, "sites": [["Gd", "2a", 0.2374, 0, 0.4078], ["N", "2a", 0.2805, 0.3729, 0.0708], ["H", "2a", 0.0955, 0.9986, 0.7607], ["H", "2a", 0.3337, 0.4789, 0.6921], ["O", "2a", 0.0208, 0.006, 0.6424], ["O", "2a", 0.1544, 0.1105, 0.0813], ["O", "2a", 0.3137, 0.5073, 0.9311], ["O", "2a", 0.3758, 0.4937, 0.2162], ["O", "2a", 0.3765, 0.4936, 0.5744]], "relaxed_in": "optB86b-vdW", "starting_structure": "a measured one from the Crystallography Open Database", "before_relaxation": {"space_group": "P2_1", "cell": {"a": 6.355, "b": 3.723, "c": 7.749, "beta": 96.92}, "sites": [["Gd", "2a", 0.2369, 0, 0.4086], ["N", "2a", 0.2769, 0.3697, 0.0728], ["H", "2a", 0.0838, 0.9987, 0.7533], ["H", "2a", 0.3261, 0.4976, 0.6797], ["O", "2a", 0.02, 0.0097, 0.6403], ["O", "2a", 0.1529, 0.1111, 0.0842], ["O", "2a", 0.3104, 0.5017, 0.9319], ["O", "2a", 0.371, 0.4787, 0.2138], ["O", "2a", 0.3785, 0.5037, 0.5749]]}}, "measured": ["Measured at an unlisted temperature: a = 6.355 Å, b = 3.723 Å, c = 7.749 Å and β = 96.92° (Song et al., Chemistry of Materials, 2017; COD 4002700). The relaxed volume is 1.2% smaller. In the measured cell, the relaxed fractional coordinates put every atom but H within 0.07 Å of its measured place, and every H within 0.13 Å. A measured place of H is often rough, above all where it was found with X-rays, which hardly see H and put it too near the atom that it is bonded to."], "notes_on_the_results": {"notes": ["Relaxed Gd(NO₃)(OH)₂: space group P2_1, 18 atoms in the primitive cell, 9.99 Å³ per atom, 4.68 g/cm³", "Neighbours: Gd has 9 O at 2.35 to 2.61 Å. N has 3 O (1 at 1.23, 1 at 1.27 and 1 at 1.29 Å). H1 has 1 O at 0.98 Å, and faces 1 O at 2.50 Å (O–H···O 157°). H2 has 1 O at 0.98 Å, and faces 1 O at 1.87 Å (O–H···O 166°). O1 and O5 have 1 H at 0.98 Å and 3 Gd at 2.35 to 2.49 Å. O2 has 1 N at 1.27 Å and 1 Gd at 2.55 Å. O3 has 1 N at 1.23 Å. O4 has 1 N at 1.29 Å and 2 Gd at 2.57 and 2.61 Å. The shortest Gd–Gd distance is 3.72 Å.", "The strongest bonds, judged by their lengths, form layers, and the shortest contact between those is H–O at 1.87 Å. Between atoms other than H it is O–O at 2.83 Å.", "DFT ends in this structure both from the starting structure and from a learned potential's guess.", "Formation energy: −1.615 eV per atom, from hcp Gd (space group P6_3/mmc, antiferromagnetic in optB86b-vdW, unlike the real metal), N₂ molecules, H₂ molecules and O₂ molecules.", "Magnetism: antiferromagnetic, with no net moment. Spins are parallel out to 3.72 Å, and opposed in all of the Gd–Gd pairs at 3.92 Å. The spins form alternating (100) layers, 3.0 to 3.3 Å apart. The moments within atomic spheres, whose radii are about 0.4 of each atom's shortest bond and so grow with it, are Gd ±6.84 μB.", "This is the lowest state found from ten collinear starts. On the structure relaxed from parallel spins, rougher runs with fewer k-points give the states these energies in meV per Gd, by the share of Gd–Gd pairs that are opposed: all at 3.72 Å, half at 3.92 Å and half at 6.92 Å, −1.2; this order (none at 3.72 Å, all at 3.92 Å and all at 6.92 Å), −1.0; none at 3.72 Å, half at 3.92 Å and all at 6.92 Å, −0.8; none at 3.72 Å, half at 3.92 Å and none at 6.92 Å, −0.4; parallel, 0. With each relaxed and with the full k-points, this state lies 0.9 meV per Gd below parallel spins. The order that is lowest in the list has no final run to set against this one, so the pattern of the opposed spins is in doubt. The list leaves out further states, from +0.6 up.", "Band gap (optB86b-vdW): 3.36 eV, direct, at a point near k = (0.43, 0.41, −0.09). The conduction bands are as low at the zone-boundary point k = (0, 0.5, 0), to within 0.01 eV. Here k is in the reciprocal axes of the conventional cell."], "on_the_method": {"caveats": ["The order that is lowest in the list has no final run to set against this one, so the pattern of the opposed spins is in doubt."]}}, "run_times": {"this_calculation": ["VASP, optB86b-vdW single point, 16 runs (spin-polarised, light settings): from 45 s (18 atoms, 24 k-points) to 4.9 min (36 atoms, 18 k-points) on 32 vCPUs, summing to 35 min.", "The learned potential PET-OMat, finite-difference Hessian to precondition DFT's relaxation, 4 runs (18 atoms): 10 to 14 s each on 4 vCPUs (AMD EPYC), summing to 48 s.", "VASP, optB86b-vdW relaxation, 4 runs (18 atoms, spin-polarised): from 6.0 min (24 k-points, 7 steps) to 12 min (18 k-points, 14 steps) on 32 vCPUs, summing to 32 min.", "VASP, optB86b-vdW single point with band energies (18 atoms, 120 k-points, bands at 354 k-points, spin-polarised): 12 min on 32 vCPUs (Intel Xeon).", "Together these used 43 vCPU-hours."]}}